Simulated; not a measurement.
{"formula": "Pd13Ga2", "space_group": "P-1", "property": "orbital make-up of the electronic states", "method": {"name": "r²SCAN, with Löwdin's projections of the states", "program": "our DFT code", "known_error": "In our tests on 61 crystals, our DFT code and VASP agreed within 0.05 eV on a centre and 1 point on a share nine times in ten, but another choice of orbitals often changes a share by 10 to 60% of itself, and typically moves a centre by 0.1 eV, or by 0.3 for an early metal's d and 0.7 for a metal's p."}, "notes": ["Our DFT code projects the states on free atoms' orbitals, made orthogonal by Löwdin's method, and our own script averages over energy, so counts and shares are approximate.", "A shell's centre is the mean energy of the middle 80% of its filled states, over all its element's atoms, and its marks are the means around their 10% and 90% points. Its count includes its share of the bonds, so a formally empty shell has one too.", "Energies are from the Fermi level, and states are counted down to −12 eV, or −17 for Ga 4s and Ga 4p. A shell may have gaps between its marks, so its centre is a mean and needn't be a level. Weight in a distant band can pull a mark far out, and the centre too.", "Densities of states are of both spins, and are converged to about 5%, except beside narrow peaks and in dips. Those at the Fermi level are averaged over about 0.1 eV, so beside a steep edge they take in its tail.", "The rest of the states lies in shells that aren't named, such as most elements' outer s, or in no orbital, as between the atoms. Most metals' empty p shells aren't projected on, so their neighbours' counts and shares take in part of that weight."], "structure": {"cell": {"a": 4.838, "b": 6.309, "c": 7.948, "alpha": 71.45, "beta": 75.17, "gamma": 81.97}, "sites": [["Pd", "1a", 0, 0, 0], ["Pd", "2i", 0.0558, 0.4064, 0.7215], ["Pd", "2i", 0.2099, 0.1881, 0.2158], ["Pd", "2i", 0.2589, 0.6001, 0.9372], ["Pd", "2i", 0.2976, 0.0013, 0.6549], ["Pd", "2i", 0.4223, 0.3954, 0.3975], ["Pd", "2i", 0.4746, 0.801, 0.1386], ["Ga", "2i", 0.1501, 0.7853, 0.46]], "relaxed_in": "r²SCAN", "starting_structure": "a calculated one from the Alexandria database"}, "values": {"filled_shells": {"Pd 4d": {"electrons_per_atom": 9.3, "centre_eV": -2.53, "lower_mark_eV": -4.6, "upper_mark_eV": -0.5}, "Ga 4s": {"electrons_per_atom": 1.1, "centre_eV": -7.14, "lower_mark_eV": -8.6, "upper_mark_eV": -2.2}, "Ga 4p": {"electrons_per_atom": 2.0, "centre_eV": -3.89, "lower_mark_eV": -5.9, "upper_mark_eV": -1.2}}, "states_at_the_fermi_level_per_eV_per_atom": 1.12, "mean_states_per_eV_per_atom_in_ranges_from_the_fermi_level": {"−1.5 to 0 eV": 1.65, "−0.3 to 0 eV": 1.51, "0 to 0.3 eV": 0.59, "0 to 1.5 eV": 0.36}, "shares_at_the_fermi_level_percent": {"Pd 4d": 92, "Ga 4p": 2, "Ga 4s": 1, "the rest": 5}, "states_at_the_fermi_level_per_eV_per_atom_of_its_element": {"Pd 4d": 1.19, "Ga 4s": 0.082, "Ga 4p": 0.17}}, "ground_state": {"method": "r²SCAN", "program": "our DFT code", "energy_above_hull_meV_per_atom": 24, "magnetic_order": "none"}, "notes_on_the_results": {"notes": ["Within 1.5 eV of the Fermi level the density of states, per eV and atom and averaged over about 0.1 eV, is highest (1.84) at −1.45 eV. Within 1.5 eV of the Fermi level it is lowest (0.28) at +1.25 eV."]}, "run_times": {"this_property": ["Our DFT code, r²SCAN single point with density of states (15 atoms, 240 k-points, 1,386-point k-mesh for the density of states): 1.7 min on 16 vCPUs (AMD EPYC)."]}}